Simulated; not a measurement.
{"formula": "Cu2ZnHfS4", "space_group": "I-42m", "property": "infrared spectrum", "method": {"name": "r²SCAN, from the harmonic vibrations at Γ and the Born charges", "program": "dft", "known_error": "In our tests of r²SCAN on 200 measured infrared and Raman lines of 41 crystals, half of the frequencies were within 1.6% and nine in ten within 7%, soft ones worst, but no intensity was compared with a measurement."}, "notes": ["By symmetry, the optical modes are 2A1 + 2B1, seen in Raman spectra alone; 4B2 + 6E, seen in both Raman and infrared spectra; and A2, seen in neither.", "Only a few kinds of bond are examined in naming a mode's motion, so it may also stretch others.", "The lines are at their harmonic, transverse frequencies. Stability away from Γ wasn't calculated. Intensities are areas, averaged over directions and for a mole of the formula as it's written. A relative one has the largest as 100, and is null where symmetry forbids the line. Brackets give the direction of the field that is absorbed. Only the main shares of the kinetic energy are given.", "The values leave out spin–orbit coupling.", "The remaining notes are on the crystal's structure and ground state.", "r²SCAN puts Cu's and Ag's filled d levels too high, so such a compound's gap is typically 0.6 to 1.1 eV too narrow, and can close."], "values": {"infrared_active_lines": 10, "strongest_line_cm-1": 344, "its_intensity_km_per_mol": 767, "total_intensity_km_per_mol": 1840, "highest_polar_longitudinal_frequency_cm-1": 377, "lines": [{"frequency_cm-1": 67, "symmetry": "E (⊥ c)", "relative_intensity": 0, "raman_active": true, "kinetic_energy": "Cu 51%, Hf 28%, S 16%"}, {"frequency_cm-1": 68, "symmetry": "B1", "relative_intensity": null, "raman_active": true, "kinetic_energy": "Cu 89%"}, {"frequency_cm-1": 81, "symmetry": "B2 (∥ c)", "relative_intensity": 0, "raman_active": true, "kinetic_energy": "Hf 45%, Zn 31%"}, {"frequency_cm-1": 90, "symmetry": "E (⊥ c)", "relative_intensity": 2, "raman_active": true, "kinetic_energy": "Cu 48%, Zn 30%, S 15%"}, {"frequency_cm-1": 142, "symmetry": "B2 (∥ c)", "relative_intensity": 0, "raman_active": true, "kinetic_energy": "Cu 62%, Zn 31%"}, {"frequency_cm-1": 153, "symmetry": "E (⊥ c)", "relative_intensity": 3, "raman_active": true, "kinetic_energy": "Cu 50%, Zn 36%"}, {"frequency_cm-1": 243, "symmetry": "E (⊥ c)", "relative_intensity": 47, "raman_active": true, "kinetic_energy": "S 74%, Cu 23%", "motion": "stretches Cu–S"}, {"frequency_cm-1": 269, "symmetry": "B2 (∥ c)", "relative_intensity": 31, "raman_active": true, "kinetic_energy": "S 70%, Zn 25%", "motion": "stretches Zn–S"}, {"frequency_cm-1": 275, "symmetry": "A2", "relative_intensity": null, "raman_active": false, "kinetic_energy": "S 100%", "motion": "stretches Cu–S"}, {"frequency_cm-1": 287, "symmetry": "E (⊥ c)", "relative_intensity": 23, "raman_active": true, "kinetic_energy": "S 83%", "motion": "stretches Zn–S"}, {"frequency_cm-1": 288, "symmetry": "B1", "relative_intensity": null, "raman_active": true, "kinetic_energy": "S 89%", "motion": "stretches Cu–S"}, {"frequency_cm-1": 299, "symmetry": "A1", "relative_intensity": null, "raman_active": true, "kinetic_energy": "S 100%", "motion": "stretches Zn–S"}, {"frequency_cm-1": 344, "symmetry": "E (⊥ c)", "relative_intensity": 100, "raman_active": true, "kinetic_energy": "S 83%, Hf 17%"}, {"frequency_cm-1": 361, "symmetry": "B2 (∥ c)", "relative_intensity": 33, "raman_active": true, "kinetic_energy": "S 86%"}, {"frequency_cm-1": 373, "symmetry": "A1", "relative_intensity": null, "raman_active": true, "kinetic_energy": "S 100%"}]}, "structure": {"cell": {"a": 5.451, "c": 10.617}, "sites": [["Cu", "4d", 0, 0.5, 0.25], ["Zn", "2a", 0, 0, 0], ["Hf", "2b", 0, 0, 0.5], ["S", "8i", 0.2445, 0.2445, 0.1306]], "relaxed_in": "r²SCAN", "starting_structure": "a calculated one from the Alexandria database"}, "ground_state": {"method": "r²SCAN", "program": "dft", "energy_above_hull_meV_per_atom": 69, "magnetic_order": "none"}, "notes_on_the_results": {"notes": ["The Born charges, as means over directions and each element's atoms, are 0.61 for Cu, 2.18 for Zn, 3.63 for Hf and −1.76 for S. A line's dipole needn't follow from the mean Born charges, since their principal values run from 1.69 to 2.43 for Zn and from −2.89 to −0.99 for S."]}, "run_times": {"this_property": ["r²SCAN DFPT Γ-point phonons, permittivity and Born charges with their ground state (8 atoms, 147 k-points, further k-points of its own for the field's response): 17 s on 16 vCPUs (AMD EPYC)."]}}